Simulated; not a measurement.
{"formula": "PrCuCd", "space_group": "P-62m", "property": "surface energy and work function", "of": {"face": "(1 1 -2 1)", "terminations": ["2 Cu, with 2 Pr at 0.24 Å beneath it as cut", "CuCd, with Pr at 0.50 Å beneath it as cut"]}, "method": {"name": "r²SCAN on a slab", "program": "our DFT code", "known_error": "In our r²SCAN tests, work functions were 0.2 eV too low on average and up to 0.7 (37 faces of 16 crystals), and five elements' mean surface energies within 21% of measurement; compounds' are untested."}, "notes": ["The surface stress is rough: in our test on one face of a metal, it went from 0.8 to 1.9 N/m with the mesh and the thickness.", "The cut breaks 12.3 Pr–Cd (3.31 to 3.41 Å), 9.6 Pr–Cu (3.06 to 3.15 Å), 6.8 Cu–Cd (2.74 to 2.94 Å) and 2.7 Cd–Cd (3.19 Å) bonds per nm², for the two new faces together.", "The slab's two sides differ, so its energy and stress are their means, and any pair of numbers is in the order of the terminations.", "The slab is bare and stoichiometric. A learned potential (PET-OMat) chose its cut and starting positions, from which r²SCAN relaxed it, with its middle held. A reconstruction may have been missed, and no other thickness was tried.", "The remaining notes are on the crystal's structure and ground state.", "Pr is calculated as trivalent, with its 4f electrons held in the core, so their moment and levels are left out. Its PAW file is pslibrary's, regenerated with an added f projector that was set by agreement with VASP."], "structure": {"cell": {"a": 7.597, "c": 4.066}, "sites": [["Pr", "3f", 0.4144, 0, 0], ["Cu", "1a", 0, 0, 0], ["Cu", "2d", "1/3", "2/3", 0.5], ["Cd", "3g", 0.7576, 0, 0.5]], "relaxed_in": "r²SCAN", "starting_structure": "a calculated one from the Materials Project", "slab": {"atoms": 36, "thickness_A": 11.1, "surface_cell": {"a": 8.62, "b": 8.62, "gamma": 99.6}}}, "values": {"mean_surface_energy_J_per_m2": 0.98, "work_function_eV": [3.16, 3.7], "mean_tensile_surface_stress_averaged_over_directions_N_per_m": 0.7, "outer_atoms_move_out_from_slab_middle_A": [{"Cu": -0.26}, {"Cu": -0.12, "Cd": -0.15}]}, "ground_state": {"method": "r²SCAN", "program": "our DFT code", "energy_above_hull_meV_per_atom": 17, "magnetic_order_without_4f_moments": "none"}, "notes_on_the_results": {"notes": ["Another cut of this face gives 1.04 J/m², as the mean of its two sides."]}, "run_times": {"this_property": ["The learned potential PET-OMat, first guess at the structure, which DFT may not use (9 atoms): 6 s on 4 vCPUs (AMD EPYC).", "The learned potential PET-OMat, screening and relaxations of candidate slabs, 3 runs (at most 112 atoms): from 29 s (1 face) to 3.9 min (10 faces) on 16 vCPUs (AMD EPYC), summing to 5.0 min.", "Our DFT code, r²SCAN relaxation in a fixed cell, 6 runs (cell with vacuum): from 24 s (27 atoms, 25 k-points, 4 steps) to 9.8 min (72 atoms, 15 k-points, 5 steps) on 16 vCPUs, summing to 15 min.", "Our DFT code, r²SCAN single point, 8 runs: from 61 s (18 atoms, 112 k-points, cell with vacuum) to 9.8 min (72 atoms, 28 k-points, cell with vacuum) on 16 vCPUs (Intel Xeon), summing to 26 min.", "Our DFT code, r²SCAN single point, 3 runs (9 atoms): from 94 s (1,024 k-points) to 5.8 min (1,176 k-points) on 4 vCPUs (Intel Xeon), summing to 13 min.", "Together these used 13 vCPU-hours.", "These runs were for 6 cuts of its faces together."]}}